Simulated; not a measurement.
{"formula": "Al2CTe", "space_group": "I-42d", "property": "refractive index and optical absorption", "method": {"name": "r²SCAN by independent particles, moved to HSE06's gap, without excitons, local fields, phonons or spin–orbit coupling", "program": "dft", "known_error": "In our tests on 54 crystals with direct gaps over 1.2 eV, it missed the refractive index measured below the gap by 3% on average, while Abbe numbers were about a quarter too high, and absorption near the edge was often only half the measured."}, "notes": ["If p, d or f levels of Te form a band edge, spin–orbit coupling mixes them, which can brighten a weak or forbidden transition, though not one that parity forbids.", "The onsets share the error of HSE06's gap. In our tests on 150 semiconductors to which it gave 1 to 4 eV, HSE06 missed the measured gap by 0.3 eV on average, and was up to about 1 eV too narrow in ionic ones.", "The remaining notes are on the crystal's structure and ground state.", "With spin–orbit coupling a gap in r²SCAN is usually too narrow, so it needn't be nearer the real one than the gap without."], "caution": "Some of these results are doubtful; see the notes after them.", "values": {"refractive_index_at_long_wavelengths": 2.85, "electronic_permittivity": 8.11, "refractive_index_at_589_nm": 3.08, "refractive_index_at_589_nm_by_polarisation": {"across c": 3.14, "along c": 2.95}, "birefringence_at_long_wavelengths": 0.154, "birefringence_at_589_nm": 0.194, "abbe_number": null, "onset_of_direct_absorption_at_1_per_μm_eV": 3.08, "onset_above_band_gap_eV": 1.68, "onset_of_direct_absorption_at_10_per_μm_eV": 3.58, "direct_absorption_at_589_nm_per_μm": 0.017, "efficiency_of_an_ideal_solar_cell_0.5_μm_thick_by_direct_absorption_percent": 2.3}, "structure": {"cell": {"a": 5.453, "c": 10.042}, "sites": [["Al", "8d", 0.1352, 0.25, 0.125], ["C", "4a", 0, 0, 0], ["Te", "4b", 0, 0, 0.5]], "relaxed_in": "r²SCAN", "starting_structure": "a calculated one from the Alexandria database"}, "ground_state": {"method": "r²SCAN", "program": "dft", "energy_above_hull_meV_per_atom": 103, "magnetic_order": "none"}, "notes_on_the_results": {"notes": ["Every transition is moved up by 0.31 eV, which makes the least direct gap 1.40 eV, as in HSE06. That is also its band gap.", "The transition across r²SCAN's least direct gap, at Γ, is forbidden or nearly so: its Kane energy 2|p|²/m is under 0.01 eV. The first transition at that point whose mean Kane energy is 1 eV or more lies 1.73 eV higher.", "Direct absorption that is under 1 per μm, but can still matter in a thick piece, begins at the least direct gap of 1.40 eV.", "The polarisations' onsets lie close together: their spread, from where one reaches 1 per μm to where all do, is 0.07 eV.", "Up to 8 eV, the mean ε₂, smoothed, has a peak of 21 at 5.1 eV.", "Light of 589 nm lies above the direct gap, so the index there is the real part of a complex one, which we haven't tested and which can change fast with the wavelength. The mean index rises by 0.1987 from 656 to 486 nm, for an Abbe number of 10.5, which doesn't count, since the crystal absorbs at or near those wavelengths.", "Sunlight (AM1.5G) offers 33.0 mA/cm² above the band gap of 1.40 eV, of which a film 500 nm thick on a mirror, with no reflection at its front, absorbs 2.4. With only the radiative loss of a perfect absorber with that gap, a film's efficiency would be 2.3%.", "Spin–orbit coupling, which is left out, narrows the least direct gap by 0.14 eV, and may move the onsets by as much.", "The remaining notes are on the crystal's structure and ground state.", "Without spin–orbit coupling, a narrow gap in r²SCAN of a compound of Sb, Te, Hg or Tl can be too wide as well as too narrow."]}, "run_times": {"this_property": ["HSE06 single point with band energies (8 atoms, 5×5×5 k-mesh, bands at 4 k-points): 20 s on 16 vCPUs (AMD EPYC).", "r²SCAN single point with independent-particle optics, 2 runs (8 atoms, 5×5×5 k-mesh): 8 s (1 k-point for the optics, 12 empty bands) and 25 s (30 empty bands) on 4 vCPUs.", "Together these used 7.5 vCPU-minutes."]}}